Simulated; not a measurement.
{"formula": "Sc4Ru2PdIn", "space_group": "R-3m", "property": "Mössbauer parameters", "of": {"nucleus": "99Ru"}, "method": {"name": "r²SCAN", "program": "dft", "known_error": "In our tests its isomer shifts missed 11 measured ones by 0.06 mm/s on average, of a range of 1.9."}, "notes": ["The parameters are for atoms at rest. Velocities are for the γ ray of 89.4 keV. The coupling is eQVzz, for the excited level's tabulated quadrupole moment Q of +231 mb (Stone, IAEA, INDC(NDS)-0833, 2021).", "The isomer shift is against Ru metal, from the density at the nucleus by a straight line that is fitted to the measured shifts of 11 sites. Four of those are complex ions, which we calculated in salts of our own choice. We haven't compared this nucleus's calculated couplings with measured ones.", "Spin–orbit coupling is left out, which can move the gradients at and beside In. In our tests it moved some heavy elements' by next to nothing, and Bi's in Bi₂Se₃ by over half."], "caution": "Some of these results are doubtful; see the notes after them.", "structure": {"cell": {"a": 4.657, "c": 22.94}, "sites": [["Sc", "6c", 0, 0, 0.1196], ["Sc", "6c", 0, 0, 0.3711], ["Ru", "6c", 0, 0, 0.249], ["Pd", "3a", 0, 0, 0], ["In", "3b", 0, 0, 0.5]], "relaxed_in": "r²SCAN", "starting_structure": "a calculated one from the Alexandria database"}, "values": {"sites": {"Ru": {"isomer_shift_mm_per_s": -0.04, "quadrupole_coupling_mm_per_s": -0.09, "Vzz_1e21_V_per_m2": -1.1, "asymmetry": 0, "Vzz_axis": "along c (towards a neighbouring Sc)"}}}, "ground_state": {"method": "r²SCAN", "program": "dft", "energy_above_hull_meV_per_atom": 97, "magnetic_order": "none"}, "notes_on_the_results": {"notes": ["At Ru, a coarser mesh of k-points changes the quadrupole coupling by 0.01 mm/s.", "By Löwdin's projections, Ru's d orbitals hold 7.57 electrons, and dxy + dx²−y² − (dxz + dyz)/2 − dz² is 0.00, with z along the axis of Vzz. These counts move charge from anions to cations, so they compare only between sites with like neighbours, and to about 0.03 electron. A positive imbalance makes Vzz more positive, but uneven p orbitals, which aren't counted, often outweigh it."]}, "run_times": {"this_property": ["r²SCAN single point with electric field gradients (8 atoms, 2,916 k-points): 18 s on 16 vCPUs (Intel Xeon).", "r²SCAN single point with electric field gradients (8 atoms, 1,372 k-points): 43 s on 4 vCPUs (Intel Xeon).", "r²SCAN single point (8 atoms, 784 k-points): 26 s on 4 vCPUs (Intel Xeon).", "Together these used 9.4 vCPU-minutes."]}}